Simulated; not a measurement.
{"formula": "RbPdRu2O8", "space_group": "C2/m", "property": "magnetic ground state among collinear orders", "method": {"name": "r²SCAN", "program": "dft", "known_error": "On insulators without a U in our tests, it told rightly whether a magnet has a net moment or is an antiferromagnet in 124 of 135, missed measured ordered moments by 0.4 μB on average, and gave an order to 9 of 22 that really have none. Its competing phases and elements may have used any of our builds. Put on one zero, their energies agreed within 0.13 meV per atom in nine of ten, but about one magnetic run in fifty ended in another state."}, "notes": ["The moments are spins alone, and a site's is that within a sphere whose radius is about 0.4 of its atom's shortest bond. That holds only a third to three quarters of a 4d or 5d ion's spin.", "A label such as O1 counts that element's sites, in the structure's order."], "caution": "Some of these results are doubtful; see the notes after them.", "structure": {"cell": {"a": 8.166, "b": 5.922, "c": 8.052, "beta": 101.93}, "sites": [["Rb", "2a", 0, 0, 0], ["Pd", "2c", 0, 0, 0.5], ["Ru", "4i", 0.407, 0, 0.7093], ["O", "4i", 0.2481, 0, 0.5183], ["O", "4i", 0.3209, 0, 0.8876], ["O", "8j", 0.0222, 0.2527, 0.693]], "relaxed_in": "r²SCAN", "starting_structure": "a calculated one from the Alexandria database"}, "values": {"magnetic_order": "antiferromagnetic", "kind_of_order_is_decided_in_this_method": true, "net_moment_μB_per_formula_unit": 0.0, "site_moments_μB": {"Pd": [0.36, -0.36], "Ru": [0.51, -0.51], "O1": [0.16, -0.16], "O2": [0.18, -0.18], "O3": [0.04, -0.04]}, "list_of_orders": [{"order": "Pd opposed to Ru (spins opposed in all of the Pd–Ru pairs at 3.42 Å, all at 3.56 Å, none of the Ru–Ru pairs at 3.95 Å and none at 4.65 Å) (0.5 μB on Pd and 0.4 μB on Ru)", "energy_meV_per_magnetic_atom": 0}, {"order": "spins opposed in all of the Pd–Ru pairs at 3.42 Å, all at 3.56 Å, none of the Ru–Ru pairs at 3.95 Å and all at 4.65 Å (0.4 μB on Ru)", "energy_meV_per_magnetic_atom": 0.3}, {"order": "spins opposed in none of the Pd–Ru pairs at 3.42 Å, all at 3.56 Å, none of the Ru–Ru pairs at 3.95 Å and none at 4.65 Å", "energy_meV_per_magnetic_atom": 3.9}, {"order": "the ground state's order (spins opposed in none of the Pd–Ru pairs at 3.42 Å, all at 3.56 Å, none of the Ru–Ru pairs at 3.95 Å and all at 4.65 Å)", "energy_meV_per_magnetic_atom": 4.5}]}, "ground_state": {"method": "r²SCAN", "program": "dft", "energy_above_hull_meV_per_atom": 88}, "notes_on_the_results": {"notes": ["By their coarse meshes of k-points, the list's energies can be several meV off.", "Spins are parallel out to 3.40 Å, and opposed in all of the Pd–Ru pairs at 3.57 Å and in none of the Ru–Ru pairs at 3.97 Å.", "This is the lowest state found from 13 collinear starts. The list's distances and energies, per Pd or Ru atom, are from rougher runs with fewer k-points, on the structure relaxed from parallel spins. With the two compared states relaxed and with the full k-points, this state lies 4.2 meV per Pd or Ru atom below the state that parallel spins led to. The order that is lowest in the list ends 4.2 meV per Pd or Ru atom above this one. Some spins of a parallel start turned over by themselves, so there is no relaxed parallel state to compare with. The list leaves out further states, from +15.8 up.", "Without a U, the gap in r²SCAN of a compound with moments on an open d shell can be several times too narrow.", "The ground state leaves out spin–orbit coupling, which is strong on Ru, and can change or remove the moments, and with them the order and any gap."]}}